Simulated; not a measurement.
{"formula": "ZrSi2", "space_group": "Cmcm", "property": "dilute substitutional solute", "of": {"solute": "S"}, "method": {"name": "r²SCAN supercell, relaxed in a fixed cell and corrected for its strain", "program": "dft", "known_error": "In pure non-magnetic metals, plain r²SCAN missed 22 measured heats of solution by 0.13 eV on average and up to 0.5, 32 changes of volume by 0.6 Å³ and up to 3.8, with transition metals' the worst, and 18 bindings with a vacancy by 0.07 eV and up to 0.2, and all three heats at saturation were 0.3 to 0.7 eV too high; no compound was checked."}, "notes": ["One atom of S took the place of one of Si or Zr in a supercell of 54 atoms that repeats every 9.3 Å, and the atoms were relaxed in the fixed cell. Each of three unlike sites was calculated.", "No site between the atoms was calculated. Each relaxation kept its starting symmetry, so a lower form with less would have been missed. Zero-point motion and the entropy of vibrations are left out.", "An element's sites are numbered in the order in which the structure lists them."], "values": {"replaces": "Si", "site": ["Si", "4c", 0, 0.7497, 0.25], "heat_of_solution_from_its_element_eV": 0.19, "chemical_potential_of_the_replaced_atom_for_that_heat_from_its_element_eV": -0.01, "heat_of_solution_at_saturation_eV": 2.3, "change_of_volume_Å3_per_solute_atom": 3.1}, "structure": {"cell": {"a": 3.687, "b": 14.87, "c": 3.666}, "sites": [["Zr", "4c", 0, 0.1059, 0.25], ["Si", "4c", 0, 0.4483, 0.25], ["Si", "4c", 0, 0.7497, 0.25]], "relaxed_in": "r²SCAN", "starting_structure": "a measured one from the Crystallography Open Database"}, "ground_state": {"method": "r²SCAN", "program": "dft", "energy_above_hull_meV_per_atom": 0, "magnetic_order": "none"}, "notes_on_the_results": {"notes": ["Its heat of solution on Si2 is 0.19 eV, counted from orthorhombic S₈ (space group Fddd). That is for the growth of the host that favours the solute most, with a chemical potential, counted from the element at 0 K, of −0.01 eV for Si, in equilibrium with solid ZrSi from the Materials Project. It would be 0.51 eV on Si1 and 2.52 eV on Zr, in the growth that favours each. At saturation the heat on Si2 is 2.30 eV, with chemical potentials, counted from the elements at 0 K, of −2.10 eV for S and 0.00 eV for Si, in equilibrium with solid ZrSiS from the Materials Project. The higher that is, the less dissolves.", "Relaxing moves the nearest atoms: 4 Si by 0.13 Å outwards on average; 4 Zr by 0.05 Å inwards on average. By the cell's stress and the host's bulk modulus, each atom of S would swell the crystal by 3.1 Å³, or 19% of a mean atom's volume. No moment was put on the solute."]}, "run_times": {"this_property": ["Choice of a supercell: 2 s on 16 vCPUs (Intel Xeon).", "r²SCAN single point, 3 runs (6 atoms, 1,728 k-points): 17 to 21 s each on 4 vCPUs (AMD EPYC), summing to 55 s.", "r²SCAN single point, 6 runs (54 atoms): from 31 s (16 k-points, spin-polarised) to 93 s (192 k-points) on 16 vCPUs (AMD EPYC), summing to 5.9 min.", "r²SCAN relaxation in a fixed cell, 6 runs (54 atoms, 16 k-points): from 18 s (4 steps) to 31 s (9 steps) on 16 vCPUs (AMD EPYC), summing to 2.4 min.", "Together these used 2.3 vCPU-hours.", "Its runs, timed or not, include those on the perfect crystal, but not any shared ones behind its elements' energies and its competing phases."]}}